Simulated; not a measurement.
{"material": "ErSi on InP(001)", "family": "semiconductors under one contact", "design": {"semiconductor": "InP", "face": "(001)", "contact": "ErSi"}, "name": "ErSi on InP(001)", "semiconductor": "InP", "semiconductor_face": "(001)", "contact": "ErSi", "contact_structure": "CrB type", "contact_space_group": "Cmcm", "spin": "none, so any magnetic order is left out", "terminating_element": null, "segregated_element": null, "method": "Periodic cells of alternating semiconductor and contact, each with two interfaces and its own orientation of the contact, which takes the strain. The learned potential PET-MAD chose each cell's endings and arrangement. Our DFT code then relaxed all but the semiconductor's middle in r²SCAN (PAW, 480 eV). A barrier joins r²SCAN's Fermi level to the bulk's HSE06 band edges through the electrostatic potential in that middle, with spin–orbit coupling in the valence edge. It and the interface energy are means of the cell's two interfaces. The interface energy is against the bulk semiconductor and the strained contact, whose strain energy is the learned potential's, at the chemical potentials given, which are in the middle of any range that is left free, and against the pure element for any added atoms. That with no reservoir has each cell at the potentials that favour it least, of those that the two crystals allow. A relaxation has settled once its forces are under 0.12 eV/Å and the next step promises under 0.03 eV, or once they are under 0.35 eV/Å and two steps have gained under 0.03 eV.", "check_against_measurements": {"summary": "The calculated electron barriers were compared with 84 published values, for cleanly laid metals and a few silicides on 16 semiconductors, and their difference between two semiconductors under one contact was 0.42 eV off (root mean square), or 0.38 eV without two partly finished cases. Diamond, SiC, GaN and ZnO were then set aside, as their barriers had been 0.6 to 1.2 eV off in separate checks of changing the contact, and on the other eleven it was 0.30 eV off, against 0.58 eV for predicting none, with barriers that were 0.16 eV too low on average, and nearly 0.4 eV on ZnS, ZnTe and CdTe. The difference between two contacts on one III–V crystal was worse than predicting none, and so was that between two nitrides or other such compounds on Si or Ge. On Ge, counting a later comparison, six of the seven contacts that were calculated under 0.35 eV measure 0.49 to 0.60. The ordered alloys, InAs, GaSb, AlSb, AlP, BP, BAs, BeTe, CdSe, the polar faces of CdS, compound contacts on any of these but Si and Ge, hole barriers, interface energies and the effect of changing the face are unchecked.", "properties": {"electron barrier": {"bar": "missed, with an error in a change of 0.42 eV, against a bar of 0.40 and 1.50 for predicting no change, once two partly finished cases are counted", "least_change_taken_as_resolved": "0.45 eV"}}, "failed": {"a barrier's change between two contacts on one III–V crystal": "an error in a change of 0.22 eV, against a bar of 0.40 and 0.17 for predicting no change", "a barrier's change between two nitrides or other such compounds on Si or Ge": "an error in a change of 0.36 eV, against a bar of 0.40 and 0.26 for predicting no change"}}, "known_limit": "Where our DFT code holds a lanthanide's 4f shell in the core, it uses pslibrary's PAW files with an added f projector. That projector was set by agreement with VASP, so a repeat in VASP isn't wholly independent.", "notes": ["the 4f electrons of Er are held in the core, as for a trivalent atom", "every interface is clean and at 0 K; the search lets the outer 3 to 4 Å of each crystal mix, which for a reactive metal can take up most or all of the contact, as that may be only 11 Å thick", "the search is short and can miss the lowest arrangement, and the barriers have no image lowering or band bending", "the k-mesh is shifted to leave out the zone's centre, so states at a band's very edge aren't sampled; a negative barrier means that the Fermi level lies in the band, and its size is rough", "VASP supplied the band edges' small steps from the k-mesh to the true extrema, and the spin–orbit shift", "the learned potential was given Y in place of Er"], "caution": "Some of these results are doubtful; see the notes after them.", "electron_barrier_eV": 0.16, "hole_barrier_eV": 1.18, "hse06_band_gap_eV": 1.34, "interface_energy_J_per_m2": -0.24, "interface_energy_with_no_reservoir_J_per_m2": 0.72, "values_are": "means over the cells", "cells_without_a_result": 0, "barrier_standard_error_eV": 0.14, "barrier_standard_error_is": "from the difference between a cell's two interfaces", "chemical_potentials_against_the_elements_eV": {"In": -0.38, "P": -0.38, "Er": -0.9, "Si": -0.9}, "cells": [{"contact_face": "(110)", "contact_strains_percent": [5.2, 3.7], "area_angstrom2": 69.7, "formula": "Er26In32P38Si18", "electron_barrier_eV": 0.25, "hole_barrier_eV": 1.08, "interface_energy_J_per_m2": -0.35, "rough_electron_barriers_at_the_semiconductors_upper_and_lower_faces_from_the_field_in_its_middle_eV": [0.75, -0.25], "k_mesh": [4, 2, 1], "largest_force_eV_per_angstrom": 0.104, "relaxation_settled": true, "thickest_mixed_layer_angstrom": 2.1, "contact_atoms": 44, "contact_atoms_over_3.6_angstrom_from_the_semiconductors": 30, "structure_from_the_learned_potential": {"lattice_angstrom": [[4.174, 4.174, 0.0], [-8.349, 8.349, 0.0], [1.951, -3.595, 40.07]], "species": ["Si", "Si", "Si", "Si", "Si", "Si", "Er", "Er", "Er", "Er", "Er", "Er", "P", "P", "P", "P", "P", "Er", "In", "In", "In", "In", "P", "P", "P", "P", "In", "In", "In", "In", "P", "P", "P", "P", "In", "In", "In", "In", "P", "P", "P", "P", "In", "In", "In", "In", "P", "P", "P", "P", "In", "In", "In", "In", "P", "P", "P", "P", "In", "In", "In", "In", "P", "P", "P", "P", "In", "In", "In", "In", "P", "P", "P", "P", "In", "In", "In", "Er", "In", "P", "P", "P", "P", "P", "Er", "Er", "Er", "Er", "Er", "Er", "Si", "Si", "Si", "Si", "Si", "Si", "Er", "Er", "Er", "Er", "Er", "Er", "Si", "Si", "Si", "Si", "Si", "Si", "Er", "Er", "Er", "Er", "Er", "Er"], "cartesian_positions_angstrom": [[0.205, 1.995, -16.414], [-5.31, 7.552, -16.379], [-2.598, 4.799, -16.342], [-7.766, 7.96, -15.759], [-5.014, 5.069, -15.714], [-2.191, 2.324, -15.695], [-0.119, 4.489, -14.795], [-5.636, 10.061, -14.802], [-2.919, 7.261, -14.582], [-6.288, 6.648, -13.544], [-0.717, 0.941, -13.43], [-3.461, 3.766, -13.403], [1.266, 3.064, -12.982], [-4.161, 8.904, -12.81], [-1.268, 5.993, -12.762], [-4.492, 5.644, -11.77], [-4.308, 10.815, -11.738], [0.122, 4.498, -11.032], [-1.517, 2.004, -10.524], [-2.52, 6.388, -10.451], [1.741, 1.95, -10.358], [-2.248, 10.398, -10.22], [-1.984, 4.186, -9.007], [2.062, 4.186, -8.904], [-2.155, 8.294, -8.838], [-6.222, 8.318, -8.817], [4.178, 4.176, -7.391], [-0.002, 4.213, -7.345], [0.045, 8.314, -7.483], [-4.184, 8.328, -7.293], [-0.006, 2.096, -5.932], [0.012, 6.298, -5.92], [-4.172, 6.193, -5.931], [-4.178, 10.447, -5.906], [-2.087, 10.436, -4.428], [-6.262, 10.436, -4.428], [2.087, 6.262, -4.428], [-2.087, 6.262, -4.428], [-6.262, 8.349, -2.952], [2.087, 4.174, -2.952], [-2.087, 4.174, -2.952], [-2.087, 8.349, -2.952], [0.0, 8.349, -1.476], [-4.174, 8.349, -1.476], [4.174, 4.174, -1.476], [0.0, 4.174, -1.476], [-4.174, 6.262, 0.0], [-4.174, 10.436, 0.0], [0.0, 2.087, 0.0], [0.0, 6.262, 0.0], [2.087, 6.262, 1.476], [-2.087, 6.262, 1.476], [-2.087, 10.436, 1.476], [2.087, 2.087, 1.476], [-2.087, 4.174, 2.952], [-2.087, 8.349, 2.952], [-6.262, 8.349, 2.952], [2.087, 4.174, 2.952], [4.174, 4.174, 4.428], [0.0, 4.174, 4.428], [0.0, 8.349, 4.428], [-4.174, 8.349, 4.428], [0.059, 2.091, 5.884], [-0.064, 6.246, 5.885], [-4.19, 6.268, 5.918], [-4.148, 10.443, 5.925], [-2.078, 10.371, 7.454], [2.129, 2.129, 7.415], [2.089, 6.274, 7.227], [-2.135, 6.277, 7.46], [-2.267, 4.06, 8.758], [-6.28, 8.389, 8.881], [2.104, 4.3, 8.878], [-1.976, 8.325, 9.021], [-0.155, 4.221, 10.1], [-0.03, 0.41, 10.407], [-4.164, 8.371, 10.486], [0.239, 7.882, 11.06], [-6.218, 6.316, 11.261], [-1.719, 5.792, 11.543], [0.68, 2.446, 11.761], [-3.765, 11.791, 12.811], [1.615, 6.387, 12.949], [-0.985, 9.118, 13.175], [-0.309, 4.386, 13.454], [-5.781, 9.874, 13.457], [-3.036, 7.049, 13.497], [-0.832, 0.996, 14.61], [-6.5, 6.507, 14.887], [-3.634, 3.648, 14.951], [1.308, 3.072, 15.779], [-4.346, 8.592, 15.801], [-1.577, 5.809, 15.851], [-6.76, 9.013, 16.443], [-1.129, 3.38, 16.479], [-3.974, 6.192, 16.527], [-4.643, 11.092, 17.556], [0.948, 5.484, 17.581], [-1.878, 8.29, 17.59], [0.321, 2.105, 18.692], [-2.477, 4.861, 18.696], [-5.288, 7.681, 18.686], [2.428, 4.217, 19.788], [-0.364, 6.991, 19.79], [-3.154, 9.792, 19.79], [-5.6, 10.12, 20.381], [-0.032, 4.538, 20.388], [-2.822, 7.328, 20.376], [-7.667, 8.072, 21.491], [-2.091, 2.475, 21.482], [-4.865, 5.271, 21.474], [1.449, 3.254, 22.616], [-1.31, 6.032, 22.595], [-4.111, 8.826, 22.587]]}, "structure_relaxed_in_r2scan": {"lattice_angstrom": [[4.174, 4.174, 0.0], [-8.349, 8.349, 0.0], [1.974, -3.572, 39.823]], "species": ["Si", "Si", "Si", "Si", "Si", "Si", "Er", "Er", "Er", "Er", "Er", "Er", "P", "P", "P", "P", "P", "Er", "In", "In", "In", "In", "P", "P", "P", "P", "In", "In", "In", "In", "P", "P", "P", "P", "In", "In", "In", "In", "P", "P", "P", "P", "In", "In", "In", "In", "P", "P", "P", "P", "In", "In", "In", "In", "P", "P", "P", "P", "In", "In", "In", "In", "P", "P", "P", "P", "In", "In", "In", "In", "P", "P", "P", "P", "In", "In", "In", "Er", "In", "P", "P", "P", "P", "P", "Er", "Er", "Er", "Er", "Er", "Er", "Si", "Si", "Si", "Si", "Si", "Si", "Er", "Er", "Er", "Er", "Er", "Er", "Si", "Si", "Si", "Si", "Si", "Si", "Er", "Er", "Er", "Er", "Er", "Er"], "cartesian_positions_angstrom": [[0.22, 2.006, -16.343], [-5.295, 7.536, -16.302], [-2.593, 4.822, -16.256], [-7.778, 7.944, -15.698], [-5.063, 5.04, -15.666], [-2.199, 2.295, -15.647], [-0.133, 4.475, -14.759], [-5.642, 10.036, -14.759], [-2.921, 7.251, -14.503], [-6.328, 6.612, -13.555], [-0.721, 0.945, -13.443], [-3.469, 3.788, -13.446], [1.242, 3.048, -12.977], [-4.224, 8.907, -12.771], [-1.185, 6.029, -12.745], [-4.483, 5.651, -11.838], [-4.298, 10.868, -11.748], [0.105, 4.456, -11.052], [-1.526, 1.968, -10.477], [-2.515, 6.386, -10.492], [1.745, 1.978, -10.343], [-2.238, 10.428, -10.255], [-2.0, 4.197, -9.032], [2.05, 4.183, -8.865], [-2.143, 8.304, -8.881], [-6.214, 8.331, -8.819], [4.176, 4.174, -7.402], [-0.029, 4.223, -7.355], [0.05, 8.321, -7.508], [-4.16, 8.327, -7.311], [-0.008, 2.096, -5.929], [0.006, 6.311, -5.92], [-4.17, 6.194, -5.934], [-4.173, 10.446, -5.906], [-2.087, 10.436, -4.428], [-6.262, 10.436, -4.428], [2.087, 6.262, -4.428], [-2.087, 6.262, -4.428], [-6.262, 8.349, -2.952], [2.087, 4.174, -2.952], [-2.087, 4.174, -2.952], [-2.087, 8.349, -2.952], [0.0, 8.349, -1.476], [-4.174, 8.349, -1.476], [4.174, 4.174, -1.476], [0.0, 4.174, -1.476], [-4.174, 6.262, 0.0], [-4.174, 10.436, 0.0], [0.0, 2.087, 0.0], [0.0, 6.262, 0.0], [2.087, 6.262, 1.476], [-2.087, 6.262, 1.476], [-2.087, 10.436, 1.476], [2.087, 2.087, 1.476], [-2.087, 4.174, 2.952], [-2.087, 8.349, 2.952], [-6.262, 8.349, 2.952], [2.087, 4.174, 2.952], [4.174, 4.174, 4.428], [0.0, 4.174, 4.428], [0.0, 8.349, 4.428], [-4.174, 8.349, 4.428], [0.04, 2.097, 5.888], [-0.061, 6.238, 5.882], [-4.191, 6.264, 5.923], [-4.151, 10.444, 5.926], [-2.081, 10.359, 7.479], [2.116, 2.131, 7.417], [2.074, 6.265, 7.267], [-2.122, 6.261, 7.466], [-2.293, 4.056, 8.81], [-6.274, 8.402, 8.893], [2.107, 4.282, 8.921], [-1.974, 8.292, 9.036], [-0.159, 4.216, 10.133], [-0.003, 0.422, 10.449], [-4.17, 8.345, 10.498], [0.242, 7.918, 11.108], [-6.216, 6.277, 11.288], [-1.678, 5.825, 11.58], [0.67, 2.458, 11.85], [-3.782, 11.738, 12.86], [1.605, 6.413, 12.976], [-0.961, 9.134, 13.246], [-0.296, 4.42, 13.479], [-5.791, 9.905, 13.507], [-3.017, 7.046, 13.518], [-0.827, 1.024, 14.576], [-6.48, 6.532, 14.9], [-3.613, 3.644, 14.972], [1.323, 3.103, 15.766], [-4.333, 8.609, 15.798], [-1.566, 5.801, 15.856], [-6.784, 9.007, 16.435], [-1.15, 3.355, 16.479], [-3.983, 6.16, 16.538], [-4.633, 11.108, 17.533], [0.965, 5.497, 17.566], [-1.862, 8.286, 17.569], [0.34, 2.108, 18.629], [-2.471, 4.862, 18.645], [-5.281, 7.691, 18.624], [2.451, 4.231, 19.72], [-0.339, 7.014, 19.706], [-3.128, 9.811, 19.697], [-5.607, 10.105, 20.304], [-0.045, 4.521, 20.312], [-2.834, 7.308, 20.306], [-7.662, 8.072, 21.382], [-2.09, 2.471, 21.372], [-4.855, 5.268, 21.357], [1.446, 3.242, 22.481], [-1.315, 6.032, 22.464], [-4.108, 8.821, 22.44]]}}, {"contact_face": "(021)", "contact_strains_percent": [4.3, 2.5], "area_angstrom2": 87.1, "formula": "Er31In40P48Si24", "electron_barrier_eV": 0.2, "hole_barrier_eV": 1.14, "interface_energy_J_per_m2": -0.13, "rough_electron_barriers_at_the_semiconductors_upper_and_lower_faces_from_the_field_in_its_middle_eV": [0.13, 0.26], "k_mesh": [4, 4, 1], "largest_force_eV_per_angstrom": 0.082, "relaxation_settled": true, "thickest_mixed_layer_angstrom": 2.6, "contact_atoms": 55, "contact_atoms_over_3.6_angstrom_from_the_semiconductors": 31, "structure_from_the_learned_potential": {"lattice_angstrom": [[4.174, 8.349, 0.0], [-8.349, 4.174, 0.0], [2.009, -5.262, 40.089]], "species": ["Er", "Er", "Er", "Er", "Er", "Er", "Si", "Si", "Si", "Si", "Si", "Si", "P", "Er", "Er", "Er", "Er", "Er", "P", "P", "P", "P", "Er", "P", "P", "In", "In", "In", "In", "In", "P", "P", "P", "P", "P", "In", "In", "In", "In", "In", "P", "P", "P", "P", "P", "In", "In", "In", "In", "In", "P", "P", "P", "P", "P", "In", "In", "In", "In", "In", "P", "P", "P", "P", "P", "In", "In", "In", "In", "In", "P", "P", "P", "P", "P", "In", "In", "In", "In", "In", "P", "P", "P", "P", "P", "In", "In", "In", "In", "In", "P", "P", "P", "P", "P", "In", "In", "In", "In", "In", "Er", "P", "P", "P", "P", "P", "P", "Er", "Er", "Er", "Er", "Er", "Er", "Si", "Si", "Si", "Si", "Si", "Si", "Er", "Er", "Er", "Er", "Er", "Er", "Si", "Si", "Si", "Si", "Si", "Si", "Er", "Er", "Er", "Er", "Er", "Er", "Si", "Si", "Si", "Si", "Si", "Si"], "cartesian_positions_angstrom": [[-1.323, 2.894, -17.064], [-5.49, 8.49, -17.054], [-1.272, 9.868, -16.987], [-0.204, 6.504, -16.792], [-4.26, 12.07, -16.753], [-4.409, 5.062, -16.706], [-7.087, 6.298, -15.918], [1.47, 8.728, -15.636], [-2.833, 7.361, -15.585], [0.494, 4.244, -15.193], [-3.601, 9.639, -15.15], [-3.399, 2.655, -15.096], [-6.478, 4.582, -14.639], [1.916, 6.357, -13.763], [-5.216, 7.214, -13.762], [-0.904, 8.913, -13.674], [-0.686, 1.516, -13.589], [-1.973, 5.06, -13.526], [0.607, 3.936, -12.946], [-3.662, 9.614, -12.863], [-3.282, 2.589, -12.818], [-4.486, 11.527, -12.045], [-5.786, 3.759, -11.938], [-0.279, 6.946, -11.839], [-4.154, 5.956, -11.664], [-1.268, 9.411, -10.578], [-1.422, 2.032, -10.473], [1.94, 6.541, -10.357], [-6.552, 6.437, -10.33], [-2.134, 6.109, -10.128], [-6.271, 4.137, -9.092], [2.043, 4.37, -8.952], [-2.047, 3.967, -8.863], [2.024, 8.502, -8.808], [-2.111, 8.121, -8.612], [0.019, 8.35, -7.23], [-4.259, 4.168, -7.502], [-4.29, 8.378, -7.341], [0.061, -0.008, -7.484], [-0.001, 4.168, -7.362], [-4.189, 2.148, -5.902], [-4.191, 6.235, -5.947], [-4.18, 10.476, -5.923], [0.026, 2.055, -5.932], [0.013, 6.223, -5.866], [2.087, 6.262, -4.428], [-2.087, 2.087, -4.428], [-2.087, 6.262, -4.428], [-2.087, 10.436, -4.428], [-6.262, 6.262, -4.428], [2.087, 8.349, -2.952], [-2.087, 4.174, -2.952], [-2.087, 8.349, -2.952], [-6.262, 4.174, -2.952], [2.087, 4.174, -2.952], [-4.174, 8.349, -1.476], [0.0, 0.0, -1.476], [0.0, 4.174, -1.476], [0.0, 8.349, -1.476], [-4.174, 4.174, -1.476], [-4.174, 10.436, 0.0], [0.0, 2.087, 0.0], [0.0, 6.262, 0.0], [-4.174, 2.087, 0.0], [-4.174, 6.262, 0.0], [-2.087, 6.262, 1.476], [-2.087, 10.436, 1.476], [-6.262, 6.262, 1.476], [2.087, 6.262, 1.476], [-2.087, 2.087, 1.476], [-2.087, 8.349, 2.952], [-6.262, 4.174, 2.952], [2.087, 4.174, 2.952], [2.087, 8.349, 2.952], [-2.087, 4.174, 2.952], [0.0, 4.174, 4.428], [0.0, 8.349, 4.428], [-4.174, 4.174, 4.428], [-4.174, 8.349, 4.428], [0.0, 0.0, 4.428], [0.01, 6.271, 5.931], [-4.203, 2.078, 5.936], [-4.138, 6.265, 5.872], [-4.241, 10.418, 5.932], [0.048, 2.096, 5.922], [-6.166, 6.294, 7.368], [2.045, 6.269, 7.474], [-2.068, 2.027, 7.341], [-2.092, 6.26, 7.348], [-2.159, 10.421, 7.38], [-6.314, 4.2, 8.806], [-6.19, 8.34, 8.935], [-2.03, 4.174, 8.856], [2.089, 8.368, 8.943], [-2.104, 8.278, 9.012], [-4.246, 3.458, 10.06], [0.11, 3.466, 10.339], [0.021, 0.526, 10.365], [0.064, 8.987, 10.398], [-4.186, 8.88, 10.528], [-2.125, 6.119, 11.028], [-3.763, 11.028, 11.988], [0.276, 5.468, 12.084], [-3.648, 4.28, 12.356], [-2.82, 8.078, 13.015], [1.451, 9.384, 13.073], [-6.927, 6.619, 13.156], [-1.217, 10.638, 13.488], [-5.582, 9.224, 13.612], [-1.274, 3.6, 13.724], [-0.186, 0.297, 13.983], [-0.208, 7.312, 14.019], [-4.405, 6.0, 14.187], [1.357, 9.6, 15.326], [-2.79, 8.213, 15.335], [-7.022, 6.846, 15.39], [-3.58, 10.53, 15.804], [0.573, 4.982, 15.855], [-3.592, 3.566, 15.869], [2.146, 7.265, 16.952], [-6.222, 4.479, 16.97], [-2.039, 5.885, 16.972], [-0.908, 9.465, 17.15], [-5.08, 8.084, 17.172], [-0.93, 2.508, 17.201], [-3.535, 10.385, 18.26], [-3.545, 3.418, 18.298], [0.64, 4.818, 18.291], [-0.132, 0.161, 18.904], [-4.316, 5.723, 18.901], [-0.12, 7.116, 18.895], [-2.766, 8.007, 19.99], [1.445, 9.415, 20.014], [-6.935, 6.64, 20.045], [-1.619, 4.638, 20.238], [2.558, 6.024, 20.231], [-5.814, 3.258, 20.222], [-0.093, -0.01, 21.374], [-4.242, 5.557, 21.361], [-0.053, 6.925, 21.352], [-0.847, 2.282, 22.0], [-4.995, 7.826, 21.983], [-0.84, 9.237, 21.832]]}, "structure_relaxed_in_r2scan": {"lattice_angstrom": [[4.174, 8.349, 0.0], [-8.349, 4.174, 0.0], [1.977, -5.172, 39.875]], "species": ["Er", "Er", "Er", "Er", "Er", "Er", "Si", "Si", "Si", "Si", "Si", "Si", "P", "Er", "Er", "Er", "Er", "Er", "P", "P", "P", "P", "Er", "P", "P", "In", "In", "In", "In", "In", "P", "P", "P", "P", "P", "In", "In", "In", "In", "In", "P", "P", "P", "P", "P", "In", "In", "In", "In", "In", "P", "P", "P", "P", "P", "In", "In", "In", "In", "In", "P", "P", "P", "P", "P", "In", "In", "In", "In", "In", "P", "P", "P", "P", "P", "In", "In", "In", "In", "In", "P", "P", "P", "P", "P", "In", "In", "In", "In", "In", "P", "P", "P", "P", "P", "In", "In", "In", "In", "In", "Er", "P", "P", "P", "P", "P", "P", "Er", "Er", "Er", "Er", "Er", "Er", "Si", "Si", "Si", "Si", "Si", "Si", "Er", "Er", "Er", "Er", "Er", "Er", "Si", "Si", "Si", "Si", "Si", "Si", "Er", "Er", "Er", "Er", "Er", "Er", "Si", "Si", "Si", "Si", "Si", "Si"], "cartesian_positions_angstrom": [[-1.313, 2.853, -16.986], [-5.473, 8.448, -16.981], [-1.251, 9.785, -16.95], [-0.203, 6.489, -16.743], [-4.222, 12.058, -16.655], [-4.422, 5.026, -16.624], [-7.085, 6.282, -15.848], [1.488, 8.707, -15.562], [-2.827, 7.329, -15.515], [0.5, 4.264, -15.169], [-3.586, 9.632, -15.129], [-3.431, 2.65, -15.079], [-6.481, 4.598, -14.542], [1.926, 6.348, -13.74], [-5.223, 7.234, -13.736], [-0.933, 8.957, -13.652], [-0.653, 1.521, -13.561], [-1.954, 5.064, -13.488], [0.618, 3.954, -12.904], [-3.684, 9.58, -12.846], [-3.262, 2.632, -12.792], [-4.493, 11.543, -12.072], [-5.756, 3.785, -11.918], [-0.281, 6.976, -11.866], [-4.168, 5.954, -11.658], [-1.349, 9.45, -10.585], [-1.407, 2.052, -10.506], [1.953, 6.555, -10.388], [-6.572, 6.46, -10.384], [-2.127, 6.126, -10.146], [-6.272, 4.117, -9.113], [2.042, 4.378, -8.966], [-2.046, 3.978, -8.875], [2.021, 8.518, -8.83], [-2.119, 8.129, -8.616], [0.023, 8.356, -7.253], [-4.254, 4.175, -7.526], [-4.3, 8.386, -7.352], [0.056, -0.011, -7.508], [0.004, 4.176, -7.38], [-4.189, 2.153, -5.9], [-4.195, 6.238, -5.944], [-4.179, 10.484, -5.914], [0.023, 2.057, -5.934], [0.011, 6.23, -5.866], [2.087, 6.262, -4.428], [-2.087, 2.087, -4.428], [-2.087, 6.262, -4.428], [-2.087, 10.436, -4.428], [-6.262, 6.262, -4.428], [2.087, 8.349, -2.952], [-2.087, 4.174, -2.952], [-2.087, 8.349, -2.952], [-6.262, 4.174, -2.952], [2.087, 4.174, -2.952], [-4.174, 8.349, -1.476], [0.0, 0.0, -1.476], [0.0, 4.174, -1.476], [0.0, 8.349, -1.476], [-4.174, 4.174, -1.476], [-4.174, 10.436, 0.0], [0.0, 2.087, 0.0], [0.0, 6.262, 0.0], [-4.174, 2.087, 0.0], [-4.174, 6.262, 0.0], [-2.087, 6.262, 1.476], [-2.087, 10.436, 1.476], [-6.262, 6.262, 1.476], [2.087, 6.262, 1.476], [-2.087, 2.087, 1.476], [-2.087, 8.349, 2.952], [-6.262, 4.174, 2.952], [2.087, 4.174, 2.952], [2.087, 8.349, 2.952], [-2.087, 4.174, 2.952], [0.0, 4.174, 4.428], [0.0, 8.349, 4.428], [-4.174, 4.174, 4.428], [-4.174, 8.349, 4.428], [0.0, 0.0, 4.428], [0.006, 6.272, 5.92], [-4.201, 2.081, 5.939], [-4.131, 6.266, 5.873], [-4.226, 10.42, 5.924], [0.049, 2.094, 5.922], [-6.157, 6.284, 7.386], [2.048, 6.266, 7.471], [-2.064, 2.037, 7.373], [-2.086, 6.262, 7.38], [-2.157, 10.416, 7.417], [-6.303, 4.197, 8.834], [-6.177, 8.342, 8.919], [-2.033, 4.184, 8.889], [2.102, 8.358, 8.946], [-2.12, 8.282, 9.045], [-4.245, 3.43, 10.095], [0.126, 3.469, 10.342], [0.024, 0.519, 10.403], [0.076, 8.955, 10.419], [-4.208, 8.841, 10.584], [-2.137, 6.115, 11.065], [-3.719, 11.033, 12.032], [0.253, 5.475, 12.108], [-3.652, 4.299, 12.372], [-2.79, 8.056, 13.048], [1.454, 9.386, 13.062], [-6.937, 6.604, 13.168], [-1.214, 10.62, 13.526], [-5.59, 9.174, 13.637], [-1.267, 3.561, 13.711], [-0.186, 0.271, 13.992], [-0.19, 7.303, 14.041], [-4.425, 5.986, 14.199], [1.358, 9.567, 15.336], [-2.782, 8.171, 15.367], [-7.02, 6.816, 15.406], [-3.585, 10.503, 15.778], [0.571, 4.956, 15.809], [-3.582, 3.549, 15.823], [2.14, 7.233, 16.936], [-6.216, 4.448, 16.946], [-2.035, 5.85, 16.96], [-0.903, 9.468, 17.13], [-5.084, 8.082, 17.152], [-0.937, 2.5, 17.179], [-3.54, 10.391, 18.224], [-3.549, 3.412, 18.254], [0.634, 4.82, 18.247], [-0.141, 0.171, 18.824], [-4.324, 5.737, 18.826], [-0.141, 7.144, 18.809], [-2.776, 8.006, 19.915], [1.44, 9.411, 19.932], [-6.94, 6.641, 19.964], [-1.64, 4.671, 20.162], [2.539, 6.06, 20.163], [-5.832, 3.307, 20.17], [-0.115, 0.009, 21.29], [-4.245, 5.587, 21.278], [-0.068, 6.95, 21.267], [-0.876, 2.33, 21.858], [-5.01, 7.873, 21.859], [-0.869, 9.286, 21.696]]}}, {"contact_face": "(110)", "contact_strains_percent": [-0.2, -1.6], "area_angstrom2": 104.6, "formula": "Er42In48P55Si30", "electron_barrier_eV": 0.14, "hole_barrier_eV": 1.2, "interface_energy_J_per_m2": -0.26, "rough_electron_barriers_at_the_semiconductors_upper_and_lower_faces_from_the_field_in_its_middle_eV": [-0.06, 0.34], "k_mesh": [4, 2, 1], "largest_force_eV_per_angstrom": 0.116, "relaxation_settled": true, "thickest_mixed_layer_angstrom": 2.8, "contact_atoms": 72, "contact_atoms_over_3.6_angstrom_from_the_semiconductors": 48, "structure_from_the_learned_potential": {"lattice_angstrom": [[4.174, 8.349, 0.0], [-8.349, 8.349, 0.0], [-2.78, 6.565, 40.096]], "species": ["Si", "Si", "Si", "Si", "Si", "Si", "Si", "Si", "Si", "Si", "Er", "Er", "Er", "Er", "Er", "P", "Er", "Er", "Er", "Er", "P", "P", "P", "P", "P", "P", "Er", "In", "Er", "In", "In", "In", "In", "In", "P", "P", "P", "P", "P", "P", "In", "In", "In", "In", "In", "In", "P", "P", "P", "P", "P", "P", "In", "In", "In", "In", "In", "In", "P", "P", "P", "P", "P", "P", "In", "In", "In", "In", "In", "In", "P", "P", "P", "P", "P", "P", "In", "In", "In", "In", "In", "In", "P", "P", "P", "P", "P", "P", "In", "In", "In", "In", "In", "In", "P", "P", "P", "P", "P", "P", "In", "In", "In", "In", "In", "In", "P", "P", "P", "P", "P", "P", "In", "In", "In", "In", "In", "Er", "In", "P", "P", "P", "P", "P", "P", "Er", "Er", "Er", "Er", "Er", "Er", "Er", "Er", "Er", "Er", "Si", "Si", "Si", "Si", "Si", "Si", "Si", "Si", "Si", "Si", "Er", "Er", "Er", "Er", "Er", "Er", "Er", "Er", "Er", "Er", "Si", "Si", "Si", "Si", "Si", "Si", "Si", "Si", "Si", "Si", "Er", "Er", "Er", "Er", "Er", "Er", "Er", "Er", "Er", "Er"], "cartesian_positions_angstrom": [[-3.327, 3.464, -16.509], [-0.038, 5.155, -16.428], [3.303, 6.837, -16.39], [-2.518, 10.106, -16.339], [-5.883, 8.457, -16.318], [-1.467, 12.244, -15.838], [-2.324, 5.55, -15.777], [0.115, 0.622, -15.74], [-4.832, 10.592, -15.698], [0.99, 7.277, -15.706], [2.307, 4.696, -14.734], [-2.741, 14.618, -14.706], [-1.161, 3.052, -14.609], [-0.16, 9.833, -14.552], [-3.608, 7.932, -14.598], [-0.881, 12.777, -13.692], [-6.582, 9.701, -13.419], [2.745, 7.911, -13.42], [-0.626, 6.237, -13.415], [-3.174, 11.244, -13.296], [-1.804, 8.661, -12.81], [0.635, 3.821, -12.769], [-4.38, 13.804, -12.508], [1.618, 10.215, -12.394], [-3.19, 15.614, -12.14], [-4.648, 9.635, -11.544], [0.038, 12.199, -11.174], [1.624, 5.73, -11.08], [0.084, 8.536, -10.77], [-2.256, 6.273, -10.587], [-5.364, 6.833, -10.511], [-2.47, 10.34, -10.248], [-1.143, 1.969, -10.172], [-6.651, 10.384, -10.056], [-2.067, 12.687, -9.099], [-2.176, 4.1, -8.971], [2.12, 8.172, -8.93], [2.048, 4.292, -8.968], [-2.042, 8.236, -8.81], [-6.229, 8.315, -8.619], [-0.047, -0.085, -7.306], [-0.034, 4.225, -7.443], [0.105, 8.359, -7.329], [-0.087, 12.482, -7.435], [-4.14, 8.373, -7.237], [-4.152, 12.593, -7.543], [-0.012, 2.104, -5.948], [-0.007, 6.261, -5.904], [-0.008, 10.447, -5.9], [-4.161, 6.204, -5.905], [-4.147, 10.538, -5.933], [-4.182, 14.541, -5.877], [-6.262, 6.262, -4.428], [-6.262, 10.436, -4.428], [2.087, 6.262, -4.428], [-2.087, 2.087, -4.428], [-2.087, 6.262, -4.428], [-2.087, 10.436, -4.428], [-6.262, 8.349, -2.952], [2.087, 4.174, -2.952], [2.087, 8.349, -2.952], [-2.087, 4.174, -2.952], [-2.087, 8.349, -2.952], [-2.087, 12.524, -2.952], [0.0, 12.524, -1.476], [-4.174, 8.349, -1.476], [-4.174, 12.524, -1.476], [0.0, 0.0, -1.476], [0.0, 4.174, -1.476], [0.0, 8.349, -1.476], [-4.174, 6.262, 0.0], [-4.174, 10.436, 0.0], [-4.174, 14.611, 0.0], [0.0, 2.087, 0.0], [0.0, 6.262, 0.0], [0.0, 10.436, 0.0], [-2.087, 2.087, 1.476], [-2.087, 6.262, 1.476], [-2.087, 10.436, 1.476], [-2.087, 14.611, 1.476], [-6.262, 10.436, 1.476], [2.087, 6.262, 1.476], [-2.087, 4.174, 2.952], [-2.087, 8.349, 2.952], [-2.087, 12.524, 2.952], [-6.262, 8.349, 2.952], [2.087, 4.174, 2.952], [2.087, 8.349, 2.952], [0.0, 0.0, 4.428], [0.0, 4.174, 4.428], [0.0, 8.349, 4.428], [-4.174, 4.174, 4.428], [-4.174, 8.349, 4.428], [-4.174, 12.524, 4.428], [-0.01, 2.103, 5.886], [-0.077, 6.262, 5.943], [0.054, 10.439, 5.917], [-4.172, 6.268, 5.923], [-4.106, 10.416, 5.895], [-4.238, 14.602, 5.933], [-2.112, 14.586, 7.341], [-6.238, 10.437, 7.264], [2.009, 6.253, 7.402], [-2.04, 2.286, 7.417], [-2.156, 6.26, 7.477], [-2.027, 10.277, 7.38], [-6.303, 8.377, 8.726], [-1.947, 12.426, 8.724], [-6.232, 12.417, 8.841], [1.974, 8.467, 8.799], [-2.096, 8.315, 9.161], [-1.95, 4.291, 9.139], [4.098, 8.371, 10.158], [-3.992, 12.451, 10.141], [0.163, 9.383, 10.373], [-0.018, 12.256, 10.373], [-4.516, 8.225, 10.55], [-0.501, 6.292, 10.672], [1.204, 3.544, 11.221], [-4.288, 14.566, 11.384], [0.198, 1.381, 12.374], [-4.628, 11.16, 12.339], [0.969, 7.979, 12.514], [-1.176, 12.935, 12.586], [-2.23, 6.214, 12.648], [-6.693, 7.118, 13.158], [2.369, 5.559, 13.33], [-0.121, 10.495, 13.365], [-3.384, 8.743, 13.326], [-0.996, 3.824, 13.385], [2.808, 8.79, 14.456], [-6.339, 10.451, 14.422], [-3.003, 12.102, 14.433], [-0.529, 7.103, 14.607], [-3.835, 5.432, 14.664], [-4.179, 14.564, 15.542], [0.795, 4.51, 15.588], [-5.063, 7.894, 15.56], [-2.569, 2.828, 15.61], [-1.732, 9.542, 15.601], [-7.372, 8.349, 16.19], [1.838, 6.654, 16.235], [-4.043, 10.011, 16.216], [-0.718, 11.638, 16.289], [-1.507, 4.942, 16.307], [-2.753, 7.424, 17.414], [-5.24, 12.439, 17.358], [0.584, 9.081, 17.412], [-1.912, 14.107, 17.387], [-0.243, 2.399, 17.377], [-5.634, 9.019, 18.495], [0.223, 5.681, 18.529], [-2.306, 10.678, 18.532], [3.565, 7.354, 18.496], [-3.139, 3.998, 18.542], [1.503, 3.109, 19.644], [-1.002, 8.102, 19.69], [-3.503, 13.129, 19.652], [2.33, 9.771, 19.675], [-4.344, 6.437, 19.672], [-0.821, 3.559, 20.278], [-3.326, 8.568, 20.28], [2.53, 5.249, 20.266], [0.011, 10.238, 20.294], [-6.662, 6.907, 20.269], [-2.038, 5.998, 21.445], [-4.528, 11.016, 21.382], [1.306, 7.663, 21.466], [-1.199, 12.676, 21.43], [0.473, 0.972, 21.388], [-4.935, 7.593, 22.554], [0.927, 4.27, 22.505], [-1.587, 9.263, 22.569], [-4.089, 14.272, 22.558], [-2.42, 2.586, 22.566]]}, "structure_relaxed_in_r2scan": {"lattice_angstrom": [[4.174, 8.349, 0.0], [-8.349, 8.349, 0.0], [-2.786, 6.574, 39.87]], "species": ["Si", "Si", "Si", "Si", "Si", "Si", "Si", "Si", "Si", "Si", "Er", "Er", "Er", "Er", "Er", "P", "Er", "Er", "Er", "Er", "P", "P", "P", "P", "P", "P", "Er", "In", "Er", "In", "In", "In", "In", "In", "P", "P", "P", "P", "P", "P", "In", "In", "In", "In", "In", "In", "P", "P", "P", "P", "P", "P", "In", "In", "In", "In", "In", "In", "P", "P", "P", "P", "P", "P", "In", "In", "In", "In", "In", "In", "P", "P", "P", "P", "P", "P", "In", "In", "In", "In", "In", "In", "P", "P", "P", "P", "P", "P", "In", "In", "In", "In", "In", "In", "P", "P", "P", "P", "P", "P", "In", "In", "In", "In", "In", "In", "P", "P", "P", "P", "P", "P", "In", "In", "In", "In", "In", "Er", "In", "P", "P", "P", "P", "P", "P", "Er", "Er", "Er", "Er", "Er", "Er", "Er", "Er", "Er", "Er", "Si", "Si", "Si", "Si", "Si", "Si", "Si", "Si", "Si", "Si", "Er", "Er", "Er", "Er", "Er", "Er", "Er", "Er", "Er", "Er", "Si", "Si", "Si", "Si", "Si", "Si", "Si", "Si", "Si", "Si", "Er", "Er", "Er", "Er", "Er", "Er", "Er", "Er", "Er", "Er"], "cartesian_positions_angstrom": [[-3.321, 3.445, -16.452], [-0.044, 5.146, -16.362], [3.318, 6.817, -16.345], [-2.508, 10.101, -16.291], [-5.891, 8.44, -16.269], [-1.458, 12.264, -15.74], [-2.346, 5.534, -15.688], [0.113, 0.629, -15.688], [-4.853, 10.591, -15.672], [0.98, 7.273, -15.65], [2.315, 4.704, -14.7], [-2.742, 14.61, -14.69], [-1.134, 3.043, -14.594], [-0.16, 9.847, -14.527], [-3.585, 7.961, -14.598], [-0.964, 12.764, -13.557], [-6.569, 9.691, -13.422], [2.765, 7.932, -13.425], [-0.616, 6.213, -13.417], [-3.17, 11.216, -13.338], [-1.774, 8.585, -12.828], [0.662, 3.802, -12.76], [-4.411, 13.841, -12.521], [1.61, 10.212, -12.402], [-3.171, 15.622, -12.168], [-4.614, 9.635, -11.585], [0.082, 12.188, -11.114], [1.617, 5.75, -11.095], [0.082, 8.536, -10.772], [-2.262, 6.301, -10.632], [-5.371, 6.792, -10.499], [-2.394, 10.39, -10.314], [-1.134, 1.96, -10.18], [-6.626, 10.391, -10.071], [-2.07, 12.704, -9.057], [-2.17, 4.109, -8.972], [2.093, 8.174, -8.937], [2.054, 4.301, -8.969], [-2.051, 8.27, -8.84], [-6.232, 8.318, -8.628], [-0.053, -0.095, -7.327], [-0.026, 4.22, -7.458], [0.081, 8.359, -7.342], [-0.07, 12.484, -7.435], [-4.138, 8.38, -7.255], [-4.155, 12.587, -7.543], [-0.014, 2.099, -5.949], [-0.007, 6.256, -5.899], [-0.009, 10.445, -5.893], [-4.161, 6.216, -5.898], [-4.152, 10.537, -5.92], [-4.184, 14.542, -5.871], [-6.262, 6.262, -4.428], [-6.262, 10.436, -4.428], [2.087, 6.262, -4.428], [-2.087, 2.087, -4.428], [-2.087, 6.262, -4.428], [-2.087, 10.436, -4.428], [-6.262, 8.349, -2.952], [2.087, 4.174, -2.952], [2.087, 8.349, -2.952], [-2.087, 4.174, -2.952], [-2.087, 8.349, -2.952], [-2.087, 12.524, -2.952], [0.0, 12.524, -1.476], [-4.174, 8.349, -1.476], [-4.174, 12.524, -1.476], [0.0, 0.0, -1.476], [0.0, 4.174, -1.476], [0.0, 8.349, -1.476], [-4.174, 6.262, 0.0], [-4.174, 10.436, 0.0], [-4.174, 14.611, 0.0], [0.0, 2.087, 0.0], [0.0, 6.262, 0.0], [0.0, 10.436, 0.0], [-2.087, 2.087, 1.476], [-2.087, 6.262, 1.476], [-2.087, 10.436, 1.476], [-2.087, 14.611, 1.476], [-6.262, 10.436, 1.476], [2.087, 6.262, 1.476], [-2.087, 4.174, 2.952], [-2.087, 8.349, 2.952], [-2.087, 12.524, 2.952], [-6.262, 8.349, 2.952], [2.087, 4.174, 2.952], [2.087, 8.349, 2.952], [0.0, 0.0, 4.428], [0.0, 4.174, 4.428], [0.0, 8.349, 4.428], [-4.174, 4.174, 4.428], [-4.174, 8.349, 4.428], [-4.174, 12.524, 4.428], [0.005, 2.105, 5.885], [-0.064, 6.262, 5.947], [0.061, 10.44, 5.923], [-4.169, 6.268, 5.931], [-4.105, 10.413, 5.895], [-4.236, 14.602, 5.936], [-2.115, 14.581, 7.362], [-6.228, 10.425, 7.293], [2.015, 6.242, 7.439], [-2.02, 2.283, 7.433], [-2.138, 6.262, 7.506], [-2.026, 10.271, 7.398], [-6.29, 8.365, 8.77], [-1.953, 12.419, 8.742], [-6.234, 12.402, 8.868], [2.003, 8.472, 8.804], [-2.061, 8.328, 9.187], [-1.931, 4.28, 9.166], [4.109, 8.376, 10.207], [-3.999, 12.436, 10.174], [0.222, 9.384, 10.407], [-0.024, 12.281, 10.415], [-4.482, 8.215, 10.586], [-0.563, 6.297, 10.726], [1.198, 3.545, 11.268], [-4.271, 14.555, 11.411], [0.202, 1.38, 12.431], [-4.617, 11.141, 12.396], [0.965, 7.979, 12.546], [-1.177, 12.923, 12.622], [-2.231, 6.197, 12.693], [-6.714, 7.117, 13.212], [2.353, 5.581, 13.337], [-0.122, 10.496, 13.424], [-3.399, 8.744, 13.381], [-0.983, 3.837, 13.445], [2.8, 8.787, 14.49], [-6.334, 10.454, 14.446], [-3.004, 12.108, 14.472], [-0.532, 7.108, 14.623], [-3.848, 5.422, 14.68], [-4.198, 14.558, 15.529], [0.804, 4.506, 15.579], [-5.067, 7.883, 15.557], [-2.561, 2.817, 15.618], [-1.734, 9.531, 15.608], [-7.384, 8.359, 16.192], [1.821, 6.67, 16.233], [-4.052, 10.023, 16.215], [-0.721, 11.653, 16.281], [-1.518, 4.957, 16.298], [-2.759, 7.432, 17.375], [-5.248, 12.454, 17.324], [0.58, 9.086, 17.377], [-1.926, 14.111, 17.341], [-0.239, 2.41, 17.342], [-5.639, 9.013, 18.445], [0.227, 5.678, 18.492], [-2.303, 10.675, 18.489], [3.564, 7.352, 18.448], [-3.138, 3.992, 18.498], [1.504, 3.104, 19.557], [-1.005, 8.098, 19.605], [-3.503, 13.12, 19.562], [2.332, 9.766, 19.587], [-4.35, 6.429, 19.583], [-0.829, 3.571, 20.21], [-3.34, 8.579, 20.203], [2.526, 5.264, 20.196], [0.004, 10.254, 20.223], [-6.672, 6.917, 20.195], [-2.05, 6.009, 21.315], [-4.539, 11.022, 21.26], [1.296, 7.674, 21.344], [-1.207, 12.691, 21.304], [0.471, 0.982, 21.28], [-4.945, 7.59, 22.425], [0.932, 4.276, 22.381], [-1.596, 9.271, 22.434], [-4.093, 14.264, 22.436], [-2.408, 2.588, 22.456]]}}, {"contact_face": "(021)", "contact_strains_percent": [-1.1, -2.7], "area_angstrom2": 104.6, "formula": "Er42In48P55Si32", "electron_barrier_eV": 0.04, "hole_barrier_eV": 1.3, "interface_energy_J_per_m2": -0.24, "rough_electron_barriers_at_the_semiconductors_upper_and_lower_faces_from_the_field_in_its_middle_eV": [-0.1, 0.18], "k_mesh": [4, 2, 1], "largest_force_eV_per_angstrom": 0.076, "relaxation_settled": true, "thickest_mixed_layer_angstrom": 1.1, "contact_atoms": 74, "contact_atoms_over_3.6_angstrom_from_the_semiconductors": 55, "structure_from_the_learned_potential": {"lattice_angstrom": [[8.349, 0.0, 0.0], [0.0, 12.523, 0.0], [-0.0, -2.686, 40.838]], "species": ["Er", "Er", "Er", "Er", "Si", "Si", "Si", "Si", "Si", "Si", "Si", "Si", "Er", "Er", "Er", "Er", "Er", "Er", "Er", "Er", "P", "P", "P", "P", "P", "P", "P", "In", "In", "In", "In", "In", "In", "P", "P", "P", "P", "P", "P", "In", "In", "In", "In", "In", "In", "P", "P", "P", "P", "P", "P", "In", "In", "In", "In", "In", "In", "P", "P", "P", "P", "P", "P", "In", "In", "In", "In", "In", "In", "P", "P", "P", "P", "P", "P", "In", "In", "In", "In", "In", "In", "P", "P", "P", "P", "P", "P", "In", "In", "In", "In", "In", "In", "P", "P", "P", "P", "P", "P", "In", "In", "In", "In", "In", "In", "P", "P", "P", "P", "P", "P", "In", "In", "In", "In", "In", "In", "Er", "Er", "P", "P", "P", "P", "P", "P", "Er", "Er", "Er", "Er", "Er", "Er", "Er", "Er", "Si", "Si", "Si", "Si", "Si", "Si", "Si", "Si", "Er", "Er", "Er", "Er", "Er", "Er", "Er", "Er", "Si", "Si", "Si", "Si", "Si", "Si", "Si", "Si", "Er", "Er", "Er", "Er", "Er", "Er", "Er", "Er", "Si", "Si", "Si", "Si", "Si", "Si", "Si", "Si", "Er", "Er", "Er", "Er"], "cartesian_positions_angstrom": [[4.174, 6.476, -16.934], [6.253, 0.194, -16.95], [2.094, 0.194, -16.949], [8.349, 6.466, -16.904], [4.173, 1.863, -15.867], [8.347, 1.826, -15.852], [6.268, 8.068, -15.65], [2.078, 8.067, -15.65], [8.348, 4.131, -15.148], [4.174, 4.175, -15.143], [6.244, 10.438, -15.106], [2.104, 10.437, -15.106], [8.346, 12.12, -13.961], [4.172, 12.056, -13.828], [2.174, 2.38, -13.818], [6.17, 2.382, -13.814], [6.296, 5.739, -13.74], [2.05, 5.737, -13.741], [4.174, 8.651, -13.681], [8.349, 8.798, -13.653], [8.35, 3.917, -12.808], [8.35, 1.727, -12.029], [4.172, 6.401, -11.989], [4.173, 1.748, -11.969], [8.347, 6.794, -11.913], [4.175, 10.425, -11.676], [8.348, 10.741, -11.669], [6.256, 6.352, -10.362], [2.086, 6.353, -10.362], [2.082, 10.434, -10.297], [2.152, 1.975, -10.33], [6.264, 10.434, -10.296], [6.194, 1.974, -10.329], [6.274, 4.168, -8.993], [2.076, 4.169, -8.993], [6.262, 8.35, -8.811], [2.085, 8.351, -8.811], [2.091, 12.507, -8.788], [6.259, 12.506, -8.788], [4.174, 12.55, -7.326], [4.173, 4.181, -7.465], [4.172, 8.342, -7.351], [-0.0, 12.536, -7.335], [-0.001, 4.161, -7.447], [-0.002, 8.32, -7.348], [4.175, 2.138, -5.915], [4.176, 6.231, -5.926], [4.175, 10.438, -5.897], [0.001, 2.116, -5.91], [0.001, 6.216, -5.918], [0.001, 10.424, -5.9], [6.262, 10.436, -4.428], [6.262, 2.087, -4.428], [6.262, 6.262, -4.428], [2.087, 10.436, -4.428], [2.087, 2.087, -4.428], [2.087, 6.262, -4.428], [6.262, 0.0, -2.952], [6.262, 4.174, -2.952], [6.262, 8.349, -2.952], [2.087, 0.0, -2.952], [2.087, 4.174, -2.952], [2.087, 8.349, -2.952], [0.0, 8.349, -1.476], [0.0, 12.524, -1.476], [0.0, 4.174, -1.476], [4.174, 8.349, -1.476], [4.174, 12.524, -1.476], [4.174, 4.174, -1.476], [0.0, 10.436, 0.0], [0.0, 2.087, 0.0], [0.0, 6.262, 0.0], [4.174, 10.436, 0.0], [4.174, 2.087, 0.0], [4.174, 6.262, 0.0], [2.087, 6.262, 1.476], [2.087, 10.436, 1.476], [2.087, 2.087, 1.476], [6.262, 6.262, 1.476], [6.262, 10.436, 1.476], [6.262, 2.087, 1.476], [2.087, 8.349, 2.952], [2.087, 0.0, 2.952], [2.087, 4.174, 2.952], [6.262, 8.349, 2.952], [6.262, 0.0, 2.952], [6.262, 4.174, 2.952], [4.174, 4.174, 4.428], [4.174, 8.349, 4.428], [4.174, 12.524, 4.428], [0.0, 4.174, 4.428], [0.0, 8.349, 4.428], [0.0, 0.0, 4.428], [4.176, 6.274, 5.892], [4.174, 10.452, 6.013], [4.175, 2.067, 5.868], [0.002, 6.274, 5.892], [-0.0, 10.452, 6.013], [0.0, 2.067, 5.868], [6.261, 2.026, 7.304], [6.263, 6.161, 7.326], [6.261, 10.517, 7.521], [2.086, 2.026, 7.304], [2.089, 6.161, 7.326], [2.087, 10.517, 7.521], [2.085, 4.061, 8.773], [6.26, 4.061, 8.773], [2.091, 8.284, 8.937], [6.265, 8.284, 8.937], [6.261, 0.161, 9.052], [2.087, 0.161, 9.052], [0.008, 7.15, 10.134], [4.182, 7.15, 10.134], [8.346, 4.384, 10.213], [4.171, 4.384, 10.213], [4.174, 0.67, 10.54], [8.349, 0.67, 10.54], [2.088, 9.552, 11.458], [6.263, 9.552, 11.458], [4.174, 11.218, 12.095], [8.348, 11.218, 12.095], [8.345, 2.752, 12.204], [4.17, 2.751, 12.204], [4.176, 7.891, 12.585], [0.002, 7.891, 12.585], [6.262, 3.562, 14.034], [2.088, 3.562, 14.034], [4.175, 0.65, 14.06], [0.001, 0.65, 14.06], [2.087, 7.026, 14.217], [6.262, 7.026, 14.217], [0.002, 9.863, 14.522], [4.176, 9.863, 14.522], [8.349, 5.171, 15.454], [4.174, 5.171, 15.455], [2.087, 11.515, 15.569], [6.262, 11.515, 15.569], [6.263, 1.348, 16.026], [2.088, 1.348, 16.026], [8.349, 7.469, 16.274], [4.174, 7.469, 16.274], [0.001, 2.904, 17.336], [4.176, 2.904, 17.336], [6.263, 9.158, 17.391], [2.088, 9.158, 17.391], [2.087, 5.69, 17.527], [6.262, 5.69, 17.527], [4.175, 12.04, 17.533], [8.349, 12.04, 17.533], [2.085, 1.136, 18.699], [6.262, 1.136, 18.699], [4.174, 7.344, 18.723], [8.348, 7.344, 18.721], [2.087, 3.436, 19.382], [6.264, 3.436, 19.382], [4.175, 9.692, 19.376], [0.001, 9.693, 19.379], [2.086, 11.327, 20.55], [6.265, 11.327, 20.549], [4.175, 5.064, 20.576], [0.0, 5.063, 20.577], [2.084, 7.873, 20.713], [6.264, 7.873, 20.713], [4.174, 1.627, 20.691], [8.348, 1.627, 20.698], [2.083, 3.262, 21.883], [6.264, 3.262, 21.883], [4.174, 9.501, 21.873], [8.348, 9.505, 21.882], [2.083, 5.566, 22.581], [6.267, 5.566, 22.581], [4.175, 11.835, 22.52], [-0.0, 11.849, 22.546], [2.101, 0.966, 23.7], [6.247, 0.966, 23.701], [4.175, 7.197, 23.743], [0.0, 7.205, 23.75]]}, "structure_relaxed_in_r2scan": {"lattice_angstrom": [[8.349, 0.0, 0.0], [0.0, 12.523, 0.0], [0.001, -2.645, 40.687]], "species": ["Er", "Er", "Er", "Er", "Si", "Si", "Si", "Si", "Si", "Si", "Si", "Si", "Er", "Er", "Er", "Er", "Er", "Er", "Er", "Er", "P", "P", "P", "P", "P", "P", "P", "In", "In", "In", "In", "In", "In", "P", "P", "P", "P", "P", "P", "In", "In", "In", "In", "In", "In", "P", "P", "P", "P", "P", "P", "In", "In", "In", "In", "In", "In", "P", "P", "P", "P", "P", "P", "In", "In", "In", "In", "In", "In", "P", "P", "P", "P", "P", "P", "In", "In", "In", "In", "In", "In", "P", "P", "P", "P", "P", "P", "In", "In", "In", "In", "In", "In", "P", "P", "P", "P", "P", "P", "In", "In", "In", "In", "In", "In", "P", "P", "P", "P", "P", "P", "In", "In", "In", "In", "In", "In", "Er", "Er", "P", "P", "P", "P", "P", "P", "Er", "Er", "Er", "Er", "Er", "Er", "Er", "Er", "Si", "Si", "Si", "Si", "Si", "Si", "Si", "Si", "Er", "Er", "Er", "Er", "Er", "Er", "Er", "Er", "Si", "Si", "Si", "Si", "Si", "Si", "Si", "Si", "Er", "Er", "Er", "Er", "Er", "Er", "Er", "Er", "Si", "Si", "Si", "Si", "Si", "Si", "Si", "Si", "Er", "Er", "Er", "Er"], "cartesian_positions_angstrom": [[4.175, 6.483, -16.899], [6.252, 0.2, -16.871], [2.097, 0.201, -16.871], [8.349, 6.465, -16.885], [4.174, 1.869, -15.813], [8.348, 1.82, -15.806], [6.267, 8.048, -15.604], [2.082, 8.048, -15.604], [8.349, 4.167, -15.172], [4.175, 4.22, -15.112], [6.248, 10.435, -15.036], [2.102, 10.436, -15.036], [8.349, 12.113, -13.928], [4.175, 12.059, -13.817], [2.159, 2.397, -13.813], [6.189, 2.398, -13.813], [6.289, 5.739, -13.749], [2.06, 5.738, -13.749], [4.174, 8.671, -13.655], [8.35, 8.809, -13.657], [8.349, 3.925, -12.778], [8.35, 1.744, -12.012], [4.174, 6.397, -12.018], [4.174, 1.798, -11.986], [8.349, 6.828, -11.928], [4.175, 10.449, -11.674], [8.35, 10.713, -11.671], [6.254, 6.352, -10.406], [2.094, 6.353, -10.406], [2.084, 10.428, -10.314], [2.152, 1.967, -10.349], [6.266, 10.427, -10.313], [6.198, 1.966, -10.35], [6.272, 4.17, -9.001], [2.077, 4.17, -9.0], [6.262, 8.341, -8.819], [2.087, 8.342, -8.819], [2.09, 12.5, -8.786], [6.26, 12.5, -8.786], [4.175, 12.547, -7.339], [4.175, 4.18, -7.477], [4.174, 8.337, -7.371], [0.0, 12.537, -7.347], [-0.0, 4.164, -7.463], [-0.0, 8.316, -7.369], [4.174, 2.134, -5.907], [4.174, 6.232, -5.917], [4.174, 10.434, -5.891], [-0.0, 2.117, -5.905], [-0.0, 6.22, -5.91], [-0.0, 10.423, -5.896], [6.262, 10.436, -4.428], [6.262, 2.087, -4.428], [6.262, 6.262, -4.428], [2.087, 10.436, -4.428], [2.087, 2.087, -4.428], [2.087, 6.262, -4.428], [6.262, 0.0, -2.952], [6.262, 4.174, -2.952], [6.262, 8.349, -2.952], [2.087, 0.0, -2.952], [2.087, 4.174, -2.952], [2.087, 8.349, -2.952], [0.0, 8.349, -1.476], [0.0, 12.524, -1.476], [0.0, 4.174, -1.476], [4.174, 8.349, -1.476], [4.174, 12.524, -1.476], [4.174, 4.174, -1.476], [0.0, 10.436, 0.0], [0.0, 2.087, 0.0], [0.0, 6.262, 0.0], [4.174, 10.436, 0.0], [4.174, 2.087, 0.0], [4.174, 6.262, 0.0], [2.087, 6.262, 1.476], [2.087, 10.436, 1.476], [2.087, 2.087, 1.476], [6.262, 6.262, 1.476], [6.262, 10.436, 1.476], [6.262, 2.087, 1.476], [2.087, 8.349, 2.952], [2.087, 0.0, 2.952], [2.087, 4.174, 2.952], [6.262, 8.349, 2.952], [6.262, 0.0, 2.952], [6.262, 4.174, 2.952], [4.174, 4.174, 4.428], [4.174, 8.349, 4.428], [4.174, 12.524, 4.428], [0.0, 4.174, 4.428], [0.0, 8.349, 4.428], [0.0, 0.0, 4.428], [4.175, 6.274, 5.903], [4.175, 10.454, 6.001], [4.174, 2.072, 5.866], [0.001, 6.274, 5.903], [0.0, 10.454, 6.002], [-0.0, 2.072, 5.866], [6.262, 2.025, 7.321], [6.262, 6.198, 7.372], [6.262, 10.52, 7.542], [2.087, 2.025, 7.321], [2.089, 6.198, 7.372], [2.088, 10.52, 7.542], [2.088, 4.07, 8.775], [6.262, 4.07, 8.775], [2.089, 8.305, 8.994], [6.262, 8.305, 8.994], [6.262, 0.166, 9.056], [2.087, 0.166, 9.056], [0.001, 7.144, 10.166], [4.176, 7.142, 10.167], [8.349, 4.362, 10.237], [4.175, 4.361, 10.238], [4.174, 0.642, 10.568], [8.349, 0.642, 10.568], [2.088, 9.509, 11.532], [6.264, 9.509, 11.532], [4.176, 11.19, 12.121], [8.35, 11.192, 12.125], [8.349, 2.74, 12.247], [4.175, 2.741, 12.251], [4.176, 7.863, 12.607], [0.001, 7.864, 12.606], [6.264, 3.507, 14.103], [2.087, 3.507, 14.103], [4.175, 0.622, 14.086], [0.001, 0.626, 14.089], [2.085, 6.984, 14.208], [6.265, 6.984, 14.208], [0.001, 9.851, 14.529], [4.176, 9.853, 14.528], [8.35, 5.112, 15.45], [4.175, 5.109, 15.449], [2.09, 11.503, 15.529], [6.261, 11.503, 15.529], [6.262, 1.331, 16.05], [2.089, 1.331, 16.05], [8.35, 7.454, 16.232], [4.175, 7.445, 16.233], [0.001, 2.876, 17.342], [4.175, 2.88, 17.35], [6.263, 9.13, 17.351], [2.088, 9.13, 17.351], [2.087, 5.668, 17.472], [6.264, 5.668, 17.472], [4.176, 12.033, 17.491], [8.35, 12.031, 17.491], [2.084, 1.099, 18.71], [6.266, 1.099, 18.711], [4.175, 7.321, 18.702], [8.35, 7.312, 18.712], [2.086, 3.448, 19.325], [6.264, 3.448, 19.325], [4.175, 9.697, 19.311], [0.001, 9.696, 19.317], [2.087, 11.32, 20.493], [6.264, 11.32, 20.493], [4.175, 5.063, 20.517], [0.001, 5.064, 20.528], [2.084, 7.89, 20.659], [6.266, 7.89, 20.658], [4.175, 1.646, 20.633], [8.35, 1.654, 20.652], [2.088, 3.274, 21.829], [6.262, 3.274, 21.829], [4.175, 9.508, 21.832], [8.35, 9.518, 21.839], [2.088, 5.612, 22.462], [6.263, 5.612, 22.462], [4.176, 11.865, 22.414], [0.001, 11.879, 22.441], [2.113, 0.996, 23.603], [6.238, 0.997, 23.603], [4.175, 7.215, 23.681], [0.001, 7.223, 23.683]]}}], "notes_on_the_results": {"notes": ["in cells 1, 2, 3 and 4 the two interfaces together are rich in the semiconductor's anions, as the search could choose among a face's endings and add atoms; a real contact with fewer to draw on could have another barrier", "at electron barriers under 0.09 eV the Fermi level is inside r²SCAN's own conduction band, whose electrons may hold the barrier up", "in 3 of its 4 cells the two crystals have mixed, so the interface isn't abrupt: the barrier there is that of the mixed layer found, and not of the contact's own crystal and face, and the interface energy includes the heat of that reaction, as far as this thin cell and short search let it go", "the search could add or remove atoms at the chemical potentials given, as if from a reservoir, and the interface energy includes what that gained; had the two crystals been their only source, with pure elements left over, the same cells would give 0.72 J/m², or less if those elements reacted in turn"]}, "run_times": ["structure search with the learned potential PET-MAD, 5 runs (114 to 180 atoms): 694 to 1,188 s each on 16 vCPUs (AMD EPYC).", "r²SCAN relaxation in our DFT code, 4 runs (114 to 177 atoms): 96 to 276 s each on 16 vCPUs (AMD EPYC).", "r²SCAN single point in our DFT code (114 atoms): 327 s on 16 vCPUs (AMD EPYC).", "r²SCAN single point in our DFT code, 3 runs (143 to 177 atoms): 252 to 276 s each on 16 vCPUs (AMD EPYC)."]}